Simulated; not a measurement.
{"formula": "Sr3AlP3", "space_group": "Cmce", "property": "point defect", "of": {"defect": "C on P's site", "site": ["P", "8f", 0, 0.2075, 0.4003]}, "method": {"name": "r²SCAN+rVV10 supercell at one k-point, searched from several starting structures in PBEsol, corrected for its size, and set against HSE06's band edges", "program": "VASP 6.6.1, with our DFT code for the band edges and the permittivity, and pydefect 0.10.1 for the correction", "known_error": "Twenty-four acceptors' levels were 0.26 eV from measured ones on average, and mostly too deep; formation energies were 0.5 eV off for Schottky and Frenkel pairs, nearly all in halides, and a like calculation of neutral oxygen vacancies was 0.8 eV off."}, "notes": ["Charges from +3 to −1 were calculated, in a supercell of 56 atoms whose images lie 9.9 Å apart. There, at one mean-value k-point, away from Γ, VASP relaxed 17 defect structures with PBEsol, and then, with r²SCAN+rVV10, the best at each charge that the defect held. A relaxation stops, often at its first step in the second functional, once it is predicted to gain under 4 meV more in the first or 8 meV in the second, and that gain is counted. One that runs out of steps may have up to 50 meV left. The size correction (after Kumagai and Oba) uses a static permittivity of 14.5 to 16.3 by axis. Of two sites it is on the one that is lowest at a charge of −1, by 1.09 eV in PBEsol. Its other charges were started only there, and on another site its levels may differ.", "The remaining notes are on the crystal's structure and ground state.", "The gap in r²SCAN+rVV10 is typically 20 to 30% too narrow, by our tests."], "caution": "Some of these results are doubtful; see the notes after them.", "values": {"host_band_gap_eV": 1.79, "stable_charges": null, "transition_levels": [{"charges": "+2/+1", "above_valence_band_eV": null, "below_conduction_band_eV": null}, {"charges": "+1/0", "above_valence_band_eV": null, "below_conduction_band_eV": null}, {"charges": "0/-1", "above_valence_band_eV": 0.74, "below_conduction_band_eV": 1.06}], "formation_energy_with_fermi_level_at_valence_band_top_eV": {"+2": 1.37, "+1": null, "0": 1.76, "-1": 2.5}, "formation_energy_with_fermi_level_in_mid_gap_eV": 1.6, "growth_for_these_energies": {"favours_the_defect": "most", "chemical_potentials_from_elements_at_0_K_eV": {"C": -0.09, "P": -2.17}, "in_equilibrium_with": ["solid Sr₃P₂ from the Materials Project", "solid Al₄C₃ from the Materials Project", "solid Sr₂C₆P from our own calculations"]}, "unpaired_electrons": {"+2": 1, "+1": 0, "0": 1, "-1": 0}, "capture_of_a_carrier": {"charge_before": 0, "captures": "electron", "zero_phonon_line_eV": 1.06, "relaxation_energy_eV": 0.41, "mean_phonon_energy_meV": 38, "huang_rhys_factor": 10.9, "classical_barrier_to_nonradiative_capture_eV": 0.26, "emission_peak_if_radiative_eV": 0.65, "emission_width_at_300_K_eV": 0.37}}, "structure": {"cell": {"a": 18.642, "b": 6.435, "c": 12.372}, "sites": [["Sr", "8f", 0, 0.1688, 0.1529], ["Sr", "16g", 0.1772, 0.1848, 0.8684], ["Al", "8d", 0.4159, 0, 0], ["P", "8f", 0, 0.2075, 0.4003], ["P", "16g", 0.1576, 0.2004, 0.6189]], "relaxed_in": "r²SCAN+rVV10", "starting_structure": "a calculated one from the Alexandria database"}, "ground_state": {"method": "r²SCAN+rVV10", "program": "our DFT code", "energy_above_hull_meV_per_atom": 0, "magnetic_order": "none"}, "notes_on_the_results": {"notes": ["Aligned by the mean electrostatic potential, HSE06's valence-band top lies 0.29 eV below r²SCAN+rVV10's, and its conduction-band bottom 0.12 eV above r²SCAN+rVV10's, whose gap is 1.39 eV with the supercell's settings. Unless it is said below, a deep level stays put while those edges move, so its depth changes by that edge's shift.", "At a charge of −1, it has 2 Al at 1.98 Å and 5 Sr at 2.75 to 3.52 Å, where P had 2 Al at 2.40 Å and 5 Sr at 3.04 to 3.40 Å. At a charge of 0, with one unpaired electron and 65% of the atoms' spin on one C, it has 2 Al at 2.03 Å and 5 Sr at 2.85 to 3.53 Å, where P had 2 Al at 2.40 Å and 5 Sr at 3.04 to 3.40 Å. At a charge of +2, with one unpaired electron and 73% of the atoms' spin on one C and one P, it has 1 P at 1.85 Å, 2 Al at 1.91 Å and 1 Sr at 2.74 Å, where P had 2 Al at 2.40 Å and 5 Sr at 3.04 to 3.40 Å (of which 4 Sr are now 4.26 to 4.66 Å away), and lies 1.7 Å off the site.", "At a charge of 0 the defect can capture an electron from the conduction-band bottom, which frees 1.06 eV. The atoms then move, by 2.4 amu^½ Å in mass-weighted distance, and give 0.41 eV to phonons, so the emission peaks at 0.65 eV. Of that relaxation, 0.13 eV is the correction for the cell's size, mostly for the ions' polarisation beyond it. The motion and its forces are only those within the cell. By the forces that set off that motion, the phonons' mean energy is 38 meV, and so the Huang–Rhys factor is 11. That makes the band 0.29 eV wide at half its height in the cold, and 0.37 eV at 300 K. The two states' parabolas cross 0.26 eV up, which is the classical barrier to capture without light. Any error in HSE06's gap passes into these energies. Stiff modes rule the phonons' mean energy, so the Huang–Rhys factor is a lower bound. In our tests in GaN, this method's emission peaks were 0.15 to 0.9 eV too low.", "The closed shell at a charge of +1 came out unstable beside a stable open one, from whose structure it wasn't started. So a lower form or spin of it may have been missed, and its energy and levels aren't settled.", "These numbers aren't settled, and are only for information. The charges that came out stable are +2, 0 and −1. With the Fermi level at the valence-band top, the formation energy came out at 1.71 eV at a charge of +3 and 1.79 eV at +1. Counted from the valence-band top, the runs put the level (+2/0) at 0.20 eV.", "Its structure at a charge of +1 isn't described here, and may differ by bonds that are broken or made. Only the nearest neighbours are listed, so longer bonds may be left out.", "The remaining notes are on the crystal's structure and ground state.", "Learned potentials relaxed some other structures of this formula and put them higher, and DFT didn't calculate them, so one may still be lower."]}, "run_times": {"this_property": ["Our DFT code, r²SCAN single point (28 atoms, 12 k-points): 15 s on 4 vCPUs (AMD EPYC).", "Our DFT code, r²SCAN single point (28 atoms, 48 k-points): 19 s on 16 vCPUs (AMD EPYC).", "Our DFT code, r²SCAN single point with band energies (28 atoms, 12 k-points, bands at 31 k-points): 17 s on 16 vCPUs (AMD EPYC).", "Our DFT code, r²SCAN single point with band energies (28 atoms, 12 k-points, bands at 4 k-points): 19 s on 4 vCPUs (AMD EPYC).", "Our DFT code, HSE06 single point (28 atoms, 12 k-points): 90 s on 32 vCPUs (AMD EPYC).", "Our DFT code, r²SCAN single point with band energies (28 atoms, 45 k-points, bands at 4 k-points): 10 s on 16 vCPUs (AMD EPYC).", "Our DFT code, r²SCAN DFPT Γ-point phonons, permittivity and Born charges with their ground state (28 atoms, 45 k-points, further k-points of its own for the field's response): 3.6 min on 16 vCPUs (AMD EPYC).", "pydefect, finite-size charge corrections, 26 runs: 2 to 4 s each on 4 vCPUs (AMD EPYC), summing to 81 s.", "Its runs, timed or not, include those on the perfect crystal, and any on an element, but not those behind its hull of competing phases."]}}